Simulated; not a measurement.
{"formula": "Yb2Mn2O7", "space_group": "Fd-3m", "property": "electric field gradients and quadrupole couplings", "method": {"name": "r²SCAN+U (U = 1.7 eV on Mn)", "program": "dft", "known_error": "In our tests on 74 crystals, none a known magnet or with a U, 83 quadrupole couplings lay typically 10% from the measured ones, but small ones can be far off, and in four salts with nearly degenerate d orbitals Fe's Mössbauer splittings were mostly 1.6 to 3 times too large."}, "notes": ["The gradients are for atoms at rest. Vzz is the tensor's principal value of largest size. A coupling is the size of eQVzz/h, for the isotope's tabulated quadrupole moment Q (Stone, IAEA, INDC(NDS)-0833, 2021). A site's number counts its element's sites in the structure's order.", "Spin–orbit coupling is left out, which can move the gradients at and beside Yb. In our tests it moved some heavy elements' by next to nothing, and Bi's in Bi₂Se₃ by over half.", "The gradients are those of the magnetic state, whose order, uneven filling of the orbitals or slight distortion can give a site a gradient or an asymmetry that the structure's symmetry forbids. Where it makes a site's atoms differ, the largest is given. An NQR line leaves out the hyperfine field of that order, which would split it.", "The remaining notes are on the crystal's structure and ground state.", "r²SCAN binds trivalent Yb too weakly, by about 0.6 eV for each Yb atom beyond its usual error, and divalent YbCl₂ by 0.4, in our tests against measurement. It also puts Yb's filled 4f levels too high, which narrows the gap of a compound of divalent Yb or closes it.", "Beside the open 4f shell of trivalent Ce, Eu or Yb, the gap in r²SCAN+U usually opens at the 4f levels, and was 4 to 8 times too narrow in our tests on five oxides.", "With spin–orbit coupling a gap in r²SCAN+U is usually too narrow, so it needn't be nearer the real one than the gap without.", "r²SCAN+U can choose the wrong magnetic order, or give one to a crystal that really has none."], "caution": "Some of these results are doubtful; see the notes after them.", "values": {"sites": {"Yb": {"Vzz_1e21_V_per_m2": null}, "Mn": {"Vzz_1e21_V_per_m2": 2.86, "asymmetry": 0.0, "Vzz_axis": "along ⟨111⟩", "isotope": "55Mn", "quadrupole_coupling_size_MHz": 22.8, "highest_NQR_line_MHz": 6.84}, "O1": {"Vzz_1e21_V_per_m2": 0.0}, "O2": {"Vzz_1e21_V_per_m2": 6.74, "asymmetry": 0.98, "isotope": "17O", "quadrupole_coupling_size_MHz": 4.17, "highest_NQR_line_MHz": 1.11}}}, "structure": {"origin_choice": 2, "cell": {"a": 9.825}, "sites": [["Yb", "16c", 0, 0, 0], ["Mn", "16d", 0.5, 0.5, 0.5], ["O", "8a", 0.125, 0.125, 0.125], ["O", "48f", 0.42, 0.125, 0.125]], "relaxed_in": "r²SCAN+U (U = 1.7 eV on Mn)", "starting_structure": "a guess, made by putting other elements into another crystal's structure, and relaxing or resizing it with learned potentials"}, "ground_state": {"method": "r²SCAN+U", "program": "dft", "energy_above_hull_meV_per_atom": 0, "magnetic_order": "ferromagnetic"}, "notes_on_the_results": {"notes": ["In 10²¹ V/m², Vzz comes out as −26.3 (asymmetry 0.00) at Yb. That isn't given as a value, since the f shell may be partly filled, and this calculation can't be relied on for which of its orbitals are filled.", "Among the atoms of Mn, Vzz lies along 4 different directions.", "By Löwdin's projections, Mn's d orbitals hold 4.93 electrons, and dxy + dx²−y² − (dxz + dyz)/2 − dz² is −0.01, with z along the axis of Vzz. These counts move charge from anions to cations, so they compare only between sites with like neighbours, and to about 0.03 electron. A positive imbalance makes Vzz more positive, but uneven p orbitals, which aren't counted, often outweigh it.", "Where the asymmetry is near 1, Vzz's sign and axis say little."]}, "run_times": {"this_property": ["r²SCAN+U single point with electric field gradients (22 atoms, 6×6×6 k-mesh, spin-polarised): 94 s on 4 vCPUs (Intel Xeon).", "r²SCAN+U single point (22 atoms, 6×6×6 k-mesh, spin-polarised): 2.2 min on 4 vCPUs (Intel Xeon).", "Together these used 15 vCPU-minutes."]}}